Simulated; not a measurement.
{"formula": "Ag3Hg2In3Te8", "space_group": "P-4", "property": "infrared spectrum", "method": {"name": "r²SCAN+rVV10, from the harmonic vibrations at Γ and the Born charges, with the response to a field in r²SCAN", "program": "dft", "known_error": "In our tests of r²SCAN on 200 measured infrared and Raman lines of 41 crystals, half of the frequencies were within 1.6% and nine in ten within 7%, soft ones worst, but no intensity was compared with a measurement."}, "notes": ["By symmetry, the optical modes are 8A, seen in Raman spectra alone; and 11B + 13E, seen in both Raman and infrared spectra.", "Only a few kinds of bond are examined in naming a mode's motion, so it may also stretch others.", "The lines are at their harmonic, transverse frequencies. Stability away from Γ wasn't calculated. Intensities are areas, averaged over directions and for a mole of the formula as it's written. A relative one has the largest as 100, and is null where symmetry forbids the line. Brackets give the direction of the field that is absorbed. Only the main shares of the kinetic energy are given.", "The remaining notes are on the crystal's structure and ground state.", "The ground state's band edges weren't searched for again with spin–orbit coupling, so its gap with that may be too wide. The ground state's two gaps alone don't show whether spin–orbit coupling has inverted the bands.", "r²SCAN+rVV10 puts Cu's and Ag's filled d levels too high, so such a compound's gap is typically 0.6 to 1.1 eV too narrow, and can close.", "With spin–orbit coupling a gap in r²SCAN+rVV10 is usually too narrow, unless the bands are inverted, so it needn't be nearer the real one than the gap without."], "caution": "Some of these results are doubtful; see the notes after them.", "values": {"infrared_active_lines": 24, "strongest_line_cm-1": null}, "structure": {"cell": {"a": 6.488, "c": 12.83}, "sites": [["Ag", "1a", 0, 0, 0], ["Ag", "2g", 0, 0.5, 0.2454], ["Hg", "1b", 0, 0, 0.5], ["Hg", "1d", 0.5, 0.5, 0.5], ["In", "1c", 0.5, 0.5, 0], ["In", "2g", 0, 0.5, 0.7504], ["Te", "4h", 0.2463, 0.2478, 0.1237], ["Te", "4h", 0.2452, 0.747, 0.3711]], "relaxed_in": "r²SCAN+rVV10", "starting_structure": "a calculated one from the Materials Project"}, "ground_state": {"method": "r²SCAN+rVV10", "program": "dft", "energy_above_hull_meV_per_atom": 3, "magnetic_order": "none"}, "notes_on_the_results": {"notes": ["In r²SCAN+rVV10 the least direct gap is only 0.27 eV, under our limit of 0.3 eV, below which the response to a field may not be converged. So the spectrum's numbers are only as calculated, and none but the number of lines counts as a value.", "The second strongest line, at 163 cm⁻¹, is 92% as strong as the strongest, so a small error could make them change places.", "The Born charges, as means over directions and each element's atoms, are 1.21 for Ag, 2.84 for Hg, 2.83 for In and −2.22 for Te. A line's dipole needn't follow from the mean Born charges, since their principal values run from −2.92 to −1.51 for Te.", "The lowest frequency is too near zero to tell whether the crystal would distort, since for such a vibration a real one under 20 cm⁻¹ can't be told from an imaginary one.", "Spin–orbit coupling more than halves the gap in r²SCAN+rVV10, so these values, which leave it out, may be far off."]}, "run_times": {"this_property": ["r²SCAN+rVV10 finite-difference Γ-point phonons with their ground state (16 atoms, 64 k-points): 6.6 min on 16 vCPUs (AMD EPYC).", "r²SCAN DFPT permittivity and Born charges with their ground state (16 atoms, 64 k-points, further k-points of its own for the field's response): 7.0 min on 16 vCPUs (AMD EPYC).", "Together these used 3.6 vCPU-hours."]}}